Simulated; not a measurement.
{"formula": "Pt2Bi2Te", "space_group": "P2_1/m", "property": "orbital make-up of the electronic states", "method": {"name": "r²SCAN+rVV10, with Löwdin's projections of the states", "program": "our DFT code", "known_error": "In our tests on 61 crystals, our DFT code and VASP agreed within 0.05 eV on a centre and 1 point on a share nine times in ten, but another choice of orbitals often changes a share by 10 to 60% of itself, and typically moves a centre by 0.1 eV, or by 0.3 for an early metal's d and 0.7 for a metal's p."}, "notes": ["Our DFT code projects the states on free atoms' orbitals, made orthogonal by Löwdin's method, and our own script averages over energy, so counts and shares are approximate.", "A shell's centre is the mean energy of the middle 80% of its filled states, over all its element's atoms, and its marks are the means around their 10% and 90% points. Its count includes its share of the bonds, so a formally empty shell has one too.", "Energies are from the Fermi level, and states are counted down to −12 eV, or −17 for Bi 6s, Bi 6p, Te 5s and Te 5p. A shell may have gaps between its marks, so its centre is a mean and needn't be a level. Weight in a distant band can pull a mark far out, and the centre too.", "Densities of states are of both spins, and are converged to about 5%, except beside narrow peaks and in dips. Those at the Fermi level are averaged over about 0.1 eV, so beside a steep edge they take in its tail.", "The rest of the states lies in shells that aren't named, such as most elements' outer s, or in no orbital, as between the atoms. Most metals' empty p shells aren't projected on, so their neighbours' counts and shares take in part of that weight.", "These states are calculated without spin–orbit coupling, which would split Bi 6p, Pt 5d and Te 5p."], "structure": {"cell": {"a": 5.326, "b": 4.081, "c": 11.889, "beta": 102.02}, "sites": [["Pt", "2e", 0.1677, 0.25, 0.0373], ["Pt", "2e", 0.8119, 0.25, 0.6204], ["Bi", "2e", 0.2794, 0.25, 0.5443], ["Bi", "2e", 0.4924, 0.25, 0.8815], ["Te", "2e", 1.0243, 0.25, 0.2377]], "relaxed_in": "r²SCAN+rVV10", "starting_structure": "a calculated one from the Alexandria database"}, "values": {"filled_shells": {"Pt 5d": {"electrons_per_atom": 9.0, "centre_eV": -3.36, "lower_mark_eV": -5.1, "upper_mark_eV": -1.6}, "Bi 6s": {"electrons_per_atom": 1.9, "centre_eV": -10.88, "lower_mark_eV": -12.6, "upper_mark_eV": -4.7}, "Bi 6p": {"electrons_per_atom": 3.0, "centre_eV": -3.3, "lower_mark_eV": -6.6, "upper_mark_eV": -0.6}, "Te 5s": {"electrons_per_atom": 1.9, "centre_eV": -11.67, "lower_mark_eV": -12.7, "upper_mark_eV": -6.0}, "Te 5p": {"electrons_per_atom": 4.2, "centre_eV": -3.43, "lower_mark_eV": -5.9, "upper_mark_eV": -0.6}}, "states_at_the_fermi_level_per_eV_per_atom": 0.45, "mean_states_per_eV_per_atom_in_ranges_from_the_fermi_level": {"−1.5 to 0 eV": 0.59, "−0.3 to 0 eV": 0.51, "0 to 0.3 eV": 0.49, "0 to 1.5 eV": 0.35}, "shares_at_the_fermi_level_percent": {"Bi 6p": 39, "Pt 5d": 26, "Te 5p": 24, "Bi 6s": 3, "Te 5s": 1, "the rest": 8}, "states_at_the_fermi_level_per_eV_per_atom_of_its_element": {"Pt 5d": 0.29, "Bi 6s": 0.028, "Bi 6p": 0.43, "Te 5s": 0.02, "Te 5p": 0.52}}, "ground_state": {"method": "r²SCAN+rVV10", "program": "our DFT code", "energy_above_hull_meV_per_atom": 96, "magnetic_order": "none"}, "notes_on_the_results": {"notes": ["Within 1.5 eV of the Fermi level the density of states, per eV and atom and averaged over about 0.1 eV, is highest (0.76) at the lower end of that range. Within 1.5 eV of the Fermi level it is lowest (0.27) at +0.85 eV."]}, "run_times": {"this_property": ["Our DFT code, r²SCAN+rVV10 single point with density of states (10 atoms, 189 k-points, 1,248-point k-mesh for the density of states): 71 s on 16 vCPUs (Intel Xeon)."]}}